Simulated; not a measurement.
{"material": "amorphous SiO₂/largely crystalline HfO₂ with an oxide layer of 75% Ge and 25% Ba", "family": "dipole layers between amorphous silica and largely crystalline hafnia", "design": {"dopant": "Ba", "codopant": "Ge", "share": 75}, "added_cations_1e14_per_cm2": {"Ba": 1.81, "Ge": 5.44}, "method": "Learned potentials made this structure. NEP89 quenched the two films, and PET-MAD relaxed them, and then, with every mass set to 25 u, melted the middle of the stack at 5000 K, held it at 3200 K for 4.5 ps, cooled it to 1400 K in 9 ps and then to 100 K, and relaxed it. r²SCAN at 500 eV (PAW, Γ point, dipole correction) then relaxed it for up to 12 steps, towards 0.12 eV/Å. Atoms tagged 0 stayed where the potentials put them, and those tagged 2 moved as one body. The undoped stacks' and crystalline oxides' values were calculated beforehand in the DFT code, with the same PAW files. A threshold shift is the vacuum step of a blank, which is the same stack with a layer of HfO₂, less this stack's.", "check_against_measurements": "This method missed its check: for six elements, differences between mean shifts were 0.32 V off, where 0.25 was allowed and predicting no change gives 0.44. That supports a large change's direction, and not its size. The other quantities are unchecked. No measured shift was compared for Ba. No measured shift was compared for Ge.", "limits": "There is no silicon channel, gate metal or fixed charge, and the layer was put at the interface by hand. The potentials have no explicit long-range electrostatics. PET-MAD's energies favour large dipoles more than r²SCAN's do, so it probably exaggerates differences between layers. The slab's free faces can set its gap. The melt's height is fixed by an assumed volume for each oxide, which the added thickness mostly repeats.", "note": "This is one small glass. Its step scatters from glass to glass by 0.6 to 1.2 V, depending on the layer, so only the mean of many is a prediction. A state's shares are as the DFT code divides it among the atoms, and another division would give other shares.", "zero_of_the_shifts": "The blank only adds HfO₂ to HfO₂, which should shift nothing, yet its vacuum step lies 0.26 ± 0.05 V from that of the stack with no layer, for an unknown cause. So the zero of these shifts is unsure by about that much, and those from the blank were mostly more negative than the measured ones.", "threshold_shift_of_all_cells_V": {"mean": -0.513, "standard_error": 0.077, "cells": 126, "mean_from_the_stack_with_no_layer": -0.243}, "r2SCAN": {"vacuum_step_hafnia_less_silica_eV": -0.106, "slab_gap_eV": 3.765, "highest_filled_state_shares": {"O": 0.96, "Si": 0.0, "Hf": 0.04, "Ge": 0.0, "Ba": 0.0}, "lowest_empty_state_shares": {"O": 0.63, "Si": 0.12, "Hf": 0.12, "Ge": 0.11, "Ba": 0.03}, "threshold_shift_V": -1.356, "largest_force_left_eV_per_angstrom": 0.113, "dopants": {"Ba": {"effective_coordination_number": 4.95, "oxygen_bond_angstrom": 2.658, "share_of_its_oxygens_on_Si": 0.5, "share_of_its_oxygens_on_Hf": 0.42}, "Ge": {"effective_coordination_number": 3.92, "oxygen_bond_angstrom": 1.754, "share_of_its_oxygens_on_Si": 0.27, "share_of_its_oxygens_on_Hf": 0.55}}, "Si_O_Si_bridges": 43, "oxygens_on_one_Si": 10, "O_O_bonds": 0}, "structure_from_the_learned_potentials": {"cell_angstrom": [10.5, 10.5, 29.0], "elements": "O Si O O O O O O O O O O O Si Si Si O O Si Si O O O O Si Si O Si Si O Si O Si O O O O Si O Si Si O O O Si O O O O O Si O O O O O O O Si O Si O Si O O Si Si Si Si O O O Hf O O Hf Hf O O O O O O O O O O O O Hf O O O Hf O Hf O O O O O O Hf O Hf O O Hf Hf Hf O O Hf O O O Hf Hf O O O O Hf O Hf Hf O Hf O Hf O Hf O O Hf Hf O O O Hf O O O Hf O Ge Ge O O Ge O O O Ba O O O Ge Ge Ge O O Ba O O O", "tags": "0110011100010000110011011111000110010011100000101001011000011110001100111112112222211121222111121121222111221121222211221121212211222112221112121111111111111111111111", "positions_angstrom": [[9.02, 7.674, 5.954], [8.485, 7.372, 11.868], [3.066, 7.467, 10.601], [6.569, 7.898, 8.564], [5.704, 0.952, 7.606], [2.503, 9.227, 12.544], [6.361, 9.489, 12.756], [2.642, 1.898, 9.356], [7.184, 9.766, 6.016], [5.627, 4.313, 5.388], [6.888, 3.154, 7.273], [1.686, 3.254, 11.39], [9.786, 10.264, 5.914], [10.114, 6.482, 6.292], [3.222, 9.884, 6.234], [6.782, 3.162, 5.644], [7.072, 6.648, 11.849], [6.26, 2.202, 19.404], [4.653, 4.762, 6.654], [9.652, 3.538, 5.929], [5.458, 5.87, 10.117], [2.856, 4.719, 9.514], [3.261, 10.345, 7.786], [4.106, 3.121, 11.207], [5.872, 5.637, 11.66], [2.325, 6.281, 9.728], [2.019, 9.86, 10.058], [0.973, 2.715, 12.751], [9.175, 4.836, 8.551], [6.327, 1.685, 5.154], [5.993, 0.391, 6.082], [7.002, 10.013, 10.131], [3.053, 9.053, 11.033], [0.166, 2.249, 5.787], [3.303, 5.57, 6.229], [3.518, 2.515, 16.385], [5.41, 5.811, 7.62], [2.508, 6.942, 6.646], [4.518, 9.742, 10.901], [5.656, 2.782, 11.135], [7.747, 8.833, 9.284], [2.224, 7.022, 8.239], [3.272, 8.268, 6.154], [9.987, 6.098, 7.884], [8.67, 9.215, 6.445], [1.891, 0.118, 5.613], [8.654, 8.034, 10.385], [4.352, 3.371, 7.49], [6.002, 1.361, 11.796], [10.084, 5.055, 5.482], [0.534, 0.724, 6.316], [1.091, 5.915, 10.783], [1.067, 7.062, 5.935], [9.535, 6.151, 12.074], [5.029, 0.085, 15.896], [8.748, 9.251, 8.066], [8.274, 3.358, 5.073], [9.363, 3.619, 7.512], [5.638, 2.512, 8.079], [6.391, 4.052, 11.871], [5.984, 10.252, 11.395], [4.71, 6.035, 12.695], [10.334, 4.976, 11.297], [4.597, 10.316, 5.514], [0.81, 0.624, 7.946], [6.348, 6.304, 8.82], [2.818, 3.241, 10.249], [6.561, 0.173, 16.429], [2.168, 0.381, 8.836], [7.698, 5.417, 8.815], [8.715, 8.323, 13.123], [9.7, 4.322, 9.981], [3.661, 4.399, 16.786], [3.922, 0.56, 19.619], [6.919, 9.068, 20.249], [1.941, 0.823, 23.495], [2.216, 10.095, 19.711], [1.013, 0.872, 18.812], [3.69, 7.222, 23.926], [3.69, 10.029, 23.867], [7.188, 10.031, 23.875], [7.192, 1.972, 23.925], [3.69, 4.78, 23.872], [7.333, 4.412, 19.867], [5.554, 6.68, 19.376], [2.094, 5.66, 16.118], [8.93, 4.826, 21.919], [0.571, 8.735, 20.1], [8.939, 7.548, 22.111], [8.939, 0.826, 23.497], [5.439, 10.074, 21.913], [2.381, 0.265, 15.05], [5.446, 4.127, 17.812], [3.696, 7.426, 18.709], [1.543, 3.642, 17.643], [1.94, 6.074, 23.499], [4.949, 8.07, 17.312], [7.419, 4.266, 16.092], [8.929, 10.075, 21.913], [6.041, 2.705, 9.594], [7.188, 4.782, 23.88], [5.439, 4.826, 21.918], [5.441, 0.824, 23.498], [4.61, 5.018, 15.2], [5.302, 4.643, 19.7], [3.539, 8.508, 20.3], [3.69, 1.97, 23.925], [0.191, 3.41, 22.399], [9.245, 5.167, 19.838], [0.359, 5.538, 17.09], [1.938, 4.822, 21.916], [3.348, 5.448, 18.689], [3.692, 8.66, 22.396], [1.941, 2.295, 22.107], [5.44, 7.547, 22.113], [1.938, 10.07, 21.912], [3.689, 9.252, 16.081], [6.853, 8.035, 18.522], [0.188, 10.03, 23.864], [0.191, 7.222, 23.925], [10.384, 1.336, 16.409], [8.763, 7.165, 19.376], [0.191, 8.659, 22.395], [0.067, 3.568, 20.336], [7.19, 3.415, 22.402], [5.829, 0.384, 19.877], [7.192, 7.224, 23.927], [3.691, 3.411, 22.399], [9.18, 4.501, 17.966], [1.687, 2.043, 15.961], [0.192, 1.971, 23.924], [8.939, 6.076, 23.502], [5.442, 2.298, 22.113], [8.765, 1.863, 18.675], [7.435, 3.146, 17.898], [5.441, 6.075, 23.503], [8.94, 2.299, 22.111], [0.189, 4.78, 23.87], [0.693, 5.772, 19.221], [1.822, 4.141, 19.622], [3.673, 3.534, 20.306], [1.94, 7.544, 22.109], [1.457, 3.054, 14.253], [7.19, 8.664, 22.399], [10.22, 3.808, 12.5], [9.93, 0.809, 18.029], [10.071, 8.226, 18.756], [0.9, 1.095, 12.666], [4.003, 7.799, 14.737], [1.411, 10.178, 13.623], [7.411, 9.655, 15.458], [9.642, 5.721, 15.412], [9.25, 9.664, 18.149], [1.306, 6.738, 13.866], [7.683, 7.081, 17.032], [7.098, 1.686, 16.435], [2.632, 9.056, 17.852], [5.095, 6.449, 14.4], [7.91, 5.906, 15.81], [7.855, 9.736, 13.749], [6.847, 6.53, 14.497], [0.486, 8.974, 14.326], [7.951, 2.896, 14.058], [0.304, 7.5, 17.366], [8.592, 0.7, 13.372], [6.478, 10.087, 17.983]]}, "structure_after_r2SCAN": {"cell_angstrom": [10.5, 10.5, 29.0], "elements": "O Si O O O O O O O O O O O Si Si Si O O Si Si O O O O Si Si O Si Si O Si O Si O O O O Si O Si Si O O O Si O O O O O Si O O O O O O O Si O Si O Si O O Si Si Si Si O O O Hf O O Hf Hf O O O O O O O O O O O O Hf O O O Hf O Hf O O O O O O Hf O Hf O O Hf Hf Hf O O Hf O O O Hf Hf O O O O Hf O Hf Hf O Hf O Hf O Hf O O Hf Hf O O O Hf O O O Hf O Ge Ge O O Ge O O O Ba O O O Ge Ge Ge O O Ba O O O", "tags": "0110011100010000110011011111000110010011100000101001011000011110001100111112112222211121222111121121222111221121222211221121212211222112221112121111111111111111111111", "positions_angstrom": [[9.02, 7.674, 5.954], [8.594, 7.337, 11.828], [3.105, 7.484, 10.595], [6.569, 7.898, 8.564], [5.704, 0.952, 7.606], [2.524, 9.246, 12.54], [6.511, 9.494, 12.744], [2.603, 1.916, 9.338], [7.184, 9.766, 6.016], [5.627, 4.313, 5.388], [6.888, 3.154, 7.273], [1.568, 3.409, 11.292], [9.786, 10.264, 5.914], [10.114, 6.482, 6.292], [3.222, 9.884, 6.234], [6.782, 3.162, 5.644], [7.215, 6.541, 11.794], [6.536, 2.349, 19.295], [4.653, 4.762, 6.654], [9.652, 3.538, 5.929], [5.456, 5.905, 10.117], [2.92, 4.737, 9.495], [3.261, 10.345, 7.786], [3.996, 3.037, 11.252], [5.907, 5.671, 11.647], [2.368, 6.299, 9.723], [2.065, 9.868, 10.061], [0.988, 2.775, 12.719], [9.175, 4.836, 8.551], [6.327, 1.685, 5.154], [5.993, 0.391, 6.082], [7.036, 10.018, 10.121], [3.099, 9.065, 11.044], [0.166, 2.249, 5.787], [3.303, 5.57, 6.229], [3.772, 2.667, 16.196], [5.41, 5.811, 7.62], [2.508, 6.942, 6.646], [4.576, 9.724, 10.934], [5.564, 2.768, 11.151], [7.759, 8.822, 9.285], [2.224, 7.022, 8.239], [3.272, 8.268, 6.154], [9.987, 6.098, 7.884], [8.67, 9.215, 6.445], [1.891, 0.118, 5.613], [8.689, 8.002, 10.337], [4.352, 3.371, 7.49], [5.987, 1.361, 11.791], [10.084, 5.055, 5.482], [0.534, 0.724, 6.316], [1.118, 5.941, 10.714], [1.067, 7.062, 5.935], [9.662, 6.142, 12.052], [5.297, 0.246, 15.766], [8.748, 9.251, 8.066], [8.274, 3.358, 5.073], [9.363, 3.619, 7.512], [5.638, 2.512, 8.079], [6.282, 4.054, 11.863], [6.045, 10.246, 11.41], [4.808, 6.193, 12.685], [10.426, 4.925, 11.28], [4.597, 10.316, 5.514], [0.81, 0.624, 7.946], [6.348, 6.304, 8.82], [2.778, 3.265, 10.22], [6.818, 0.31, 16.328], [2.168, 0.381, 8.836], [7.698, 5.417, 8.815], [8.876, 8.344, 13.025], [9.716, 4.323, 9.969], [3.911, 4.528, 16.702], [4.185, 0.726, 19.484], [7.192, 9.227, 20.143], [2.219, 1.006, 23.386], [2.479, 10.264, 19.616], [1.271, 1.008, 18.678], [3.968, 7.405, 23.817], [3.968, 10.212, 23.758], [7.467, 10.214, 23.766], [7.47, 2.155, 23.816], [3.969, 4.962, 23.763], [7.6, 4.561, 19.752], [5.829, 6.858, 19.257], [2.306, 5.729, 15.959], [9.209, 5.009, 21.81], [0.854, 8.887, 19.978], [9.218, 7.73, 22.002], [9.218, 1.008, 23.388], [5.717, 10.257, 21.804], [2.583, 0.393, 14.97], [5.702, 4.26, 17.721], [3.983, 7.606, 18.608], [1.822, 3.764, 17.553], [2.219, 6.256, 23.39], [5.216, 8.28, 17.209], [7.685, 4.389, 15.952], [9.208, 10.257, 21.804], [5.954, 2.726, 9.606], [7.466, 4.964, 23.771], [5.718, 5.008, 21.809], [5.72, 1.007, 23.39], [4.9, 5.186, 15.17], [5.584, 4.838, 19.596], [3.821, 8.682, 20.194], [3.968, 2.153, 23.816], [0.469, 3.593, 22.29], [9.509, 5.321, 19.741], [0.601, 5.668, 16.983], [2.216, 5.004, 21.808], [3.598, 5.635, 18.564], [3.97, 8.842, 22.287], [2.219, 2.478, 21.998], [5.719, 7.73, 22.004], [2.216, 10.253, 21.803], [3.937, 9.433, 16.009], [7.149, 8.212, 18.424], [0.466, 10.212, 23.756], [0.47, 7.405, 23.816], [10.625, 1.45, 16.294], [9.042, 7.319, 19.268], [0.469, 8.842, 22.286], [0.342, 3.741, 20.225], [7.469, 3.598, 22.293], [6.09, 0.546, 19.774], [7.47, 7.406, 23.818], [3.969, 3.593, 22.29], [9.431, 4.65, 17.862], [1.913, 2.209, 15.883], [0.47, 2.153, 23.815], [9.217, 6.259, 23.393], [5.721, 2.48, 22.004], [9.03, 2.006, 18.557], [7.704, 3.295, 17.789], [5.72, 6.258, 23.394], [9.219, 2.481, 22.002], [0.468, 4.963, 23.761], [0.944, 5.93, 19.1], [2.097, 4.324, 19.534], [3.952, 3.734, 20.196], [2.219, 7.727, 22.0], [1.594, 3.164, 14.154], [7.468, 8.847, 22.29], [10.179, 3.782, 12.512], [10.178, 0.932, 17.915], [10.355, 8.364, 18.64], [1.056, 1.17, 12.586], [4.185, 7.967, 14.682], [1.507, 10.295, 13.631], [7.682, 9.787, 15.376], [9.87, 5.908, 15.315], [9.504, 9.786, 18.028], [1.356, 6.929, 13.805], [7.899, 7.166, 16.95], [7.353, 1.822, 16.327], [2.888, 9.214, 17.763], [5.288, 6.638, 14.36], [8.136, 6.043, 15.692], [8.073, 9.794, 13.654], [7.043, 6.716, 14.418], [0.502, 9.18, 14.359], [7.835, 2.911, 13.934], [0.569, 7.633, 17.24], [8.709, 0.772, 13.15], [6.751, 10.252, 17.879]]}, "run_times": ["melt and quench of 2 cells with the learned potential PET-MAD, 64 runs (166 atoms): 2,185 to 6,612 s each on 4 vCPUs (AMD EPYC, Intel Xeon).", "r²SCAN relaxation, 128 runs (166 atoms): 106 to 1,053 s each on 16 vCPUs (AMD EPYC, Intel Xeon).", "HSE06 single point, 4 runs (166 atoms): 388 to 528 s each on 16 vCPUs (AMD EPYC)."]}